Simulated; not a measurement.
{"formula": "BaAg2In2", "space_group": "C2/c", "property": "relaxed structure and formation energy", "method": {"name": "r²SCAN", "program": "dft", "known_error": "On alloys and other crystals with few anions or none in our tests, it missed measured formation enthalpies by 0.05 eV per atom and volumes by 1.5% on average. Its competing phases and elements may have used any of our builds. Put on one zero, their energies agreed within 0.13 meV per atom in nine of ten, but about one magnetic run in fifty ended in another state."}, "notes": ["A learned potential took the relaxation's first steps, and DFT finished it. No distortion of lower symmetry was looked for, except any that an order of spins or orbitals brings, so the crystal may be unstable against one.", "The hull is built from a list of measured and predicted phases of these elements, in the same method. Most of those were relaxed by a learned potential and then loosely by DFT, which in a few left the potential's cell as it was.", "In our tests the cohesive energies of 22 transition metals missed by 0.4 eV per atom on average, and a compound carries its elements' errors in proportion.", "The states at the Fermi level are averaged over about 0.1 eV.", "The formation energy is relative to bcc Ba, fcc Ag and tetragonal In."], "values": {"formation_energy_eV_per_atom": -0.332, "energy_above_hull_meV_per_atom": 61, "cohesive_energy_eV_per_atom": 2.85, "band_gap_eV": 0.0, "states_at_fermi_level_per_eV_per_atom": 0.55, "unenhanced_sommerfeld_coefficient_mJ_per_K2_per_mol_of_atoms": 1.3, "density_g_per_cm3": 6.98, "volume_Å3_per_atom": 27.74, "magnetic_order": "none", "dimensions_of_bonding": 3, "is_polar": false, "nearest_neighbours_Å": {"Ag–In": 2.79, "Ba–Ag": 3.39}, "neighbours": {"Ba": "6 Ag (2 at 3.39, 2 at 3.41 and 2 at 3.72 Å) and 10 In at 3.76 to 4.13 Å", "Ag": "4 In (1 at 2.79, 2 at 2.84 and 1 at 2.89 Å), 2 Ag at 2.90 and 2.91 Å and 3 Ba (1 at 3.39, 1 at 3.41 and 1 at 3.72 Å)", "In": "4 Ag (1 at 2.79, 2 at 2.84 and 1 at 2.89 Å), 2 In at 3.36 Å and 5 Ba at 3.76 to 4.13 Å [1 more In at 3.81 Å]"}, "lowest_mixture_of_other_formulas": [{"formula": "BaIn2", "space_group": "Imma", "share_of_atoms": 0.6, "formation_energy_eV_per_atom": -0.655, "structure_is_from": "the Materials Project"}, {"formula": "Ag", "share_of_atoms": 0.4}], "energy_above_that_mixture_meV_per_atom": 61}, "structure": {"cell": {"a": 12.43, "b": 6.156, "c": 9.039, "beta": 126.67}, "sites": [["Ba", "4e", 0, 0.1199, 0.25], ["Ag", "8f", 0.0745, 0.3816, 0.9488], ["In", "8f", 0.21, 0.37, 0.7781]], "relaxed_in": "r²SCAN", "before_relaxation": {"source": "a calculated one from the Alexandria database", "space_group": "C2/c", "cell": {"a": 12.418, "b": 6.258, "c": 9.145, "beta": 126.49}, "sites": [["Ba", "4e", 0, 0.1191, 0.25], ["Ag", "8f", 0.0757, 0.3824, 0.9491], ["In", "8f", 0.2123, 0.3764, 0.7794]]}}, "notes_on_the_results": {"notes": ["Another structure of this formula, one built by analogy with a form of BaAu₂In₂, in space group Pnma, lies 31 meV per atom below the crystal. That structure has a formation energy of −0.363 eV per atom and 26.8 Å³ per atom, and is listed with 20 atoms in its primitive cell. On its own mesh of k-points, that structure's gap is zero in r²SCAN.", "No lower state came from starting with parallel spins."]}, "run_times": {"relaxation_and_ground_state": ["The learned potential PET-MAD, first guess at the structure, which DFT may not use (10 atoms): 18 s on 4 vCPUs (AMD EPYC).", "r²SCAN single point, 2 runs (10 atoms): 10 s (120 k-points, light settings) and 18 s (36 k-points, spin-polarised) on 4 vCPUs (Intel Xeon).", "r²SCAN single point, 3 runs (10 atoms): from 10 s to 18 s (both of those: 120 k-points, spin-polarised, light settings) on 16 vCPUs (Intel Xeon), summing to 40 s.", "r²SCAN relaxation, 2 runs (10 atoms): 19 s (144 k-points, 8 steps) and 30 s (320 k-points, 5 steps) on 16 vCPUs (Intel Xeon).", "r²SCAN single point with band energies (10 atoms, 192 k-points, bands at 239 k-points): 40 s on 16 vCPUs (Intel Xeon).", "Together these used 37 vCPU-minutes."]}}